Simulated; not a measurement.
{"property": "hyperfine couplings of a paramagnetic defect, as ESR and ENDOR would see them", "host": "wurtzite AlN", "formula": "AlN", "defect": "C on a site of N", "symbol": "C_N", "charge": 0, "spin_S": "1/2", "method": "Every coupling is calculated by DFT, and not measured, in the plane-wave PAW program VASP 6.6.1 (a patched build), with the tensors as in Szász, Hornos, Marsman and Gali (Phys. Rev. B 88, 075202). Each is under its method's name: the screened hybrid HSE06; DD-PBE0, an unscreened hybrid with a share of 1/ε∞ = 0.236 of exact exchange (with ε∞ from r²SCAN in our DFT code); the meta-GGA r²SCAN; or the GGA PBEsol. With less exact exchange a trapped carrier tends to spread further. The cell has 160 sites, on r²SCAN's lattice from our DFT code, with the Γ point alone, a cutoff of 400 eV and the PAW files Al_GW, C and N. The starting structure and the spin came from an earlier search over sites, shapes and spins, in r²SCAN and HSE06 in our DFT code. HSE06 relaxed it at that spin, aiming at forces under 0.05 eV/Å. Each method was then made self-consistent at that one structure and spin, from HSE06's orbitals. To show the one k-point's error, which is probably smaller in the hybrids, PBEsol was also run on a 2×2×2 Monkhorst–Pack mesh. The contact term includes VASP's perturbative term for the core's polarisation at C and N, which VASP finds with a GGA's potential in every method. It leaves out the frozen core's polarisation at Al. The calculation is scalar-relativistic, with no spin–orbit coupling, and so has no g shift and no orbital term. It has no vibrations either. Nuclear spins, moments and abundances are from EasySpin's table, after Stone (IAEA INDC(NDS)-0658 and 0650).", "lab_check": "For nuclei other than transition-metal guests' own, the method passed its check against 73 measured couplings of 45 centres: HSE06's median error in a coupling's size was 7%, with 65 within 30%. DD-PBE0's was 7%, r²SCAN's 10% and PBEsol's 19%. HSE06's median error in 16 measured quadrupole couplings' sizes was 8%, and 58 of 71 centres had the point group of their source's model. Signs weren't checked, and many of the measured values were read from abstracts or from others' tables. Another 8 measured centres have no finished calculation.", "known_error": "In tests in HSE06 on a few centres, the largest coupling of the atom with the most spin changed by up to 7% in a cell twice as large (5 centres, in SiC, AlN, Si₃N₄ and HfO₂), by up to 3% with a higher cutoff and finer grids (9 centres), and by under 1% when relaxed further (10). In the first two of those tests, weaker couplings changed by up to 11% and 6%. All of those were at the Γ point. For five more centres in smaller cells of InGaZnO₄, In₂O₃ and ZnO, three of them at a mean-value point, the higher cutoff and finer grids changed none by over 4%. In narrower gaps the spin reaches further, and the errors are larger: for Se⁺ in Si, in PBEsol, 512 sites on a mesh changed the nearest Si's coupling by about 20%, and a weaker one by over a factor of two. Each PAW file was tested on a few small radicals or free ions, against all-electron X2C in PySCF in the same functional, with the coupling's operator by our own code. Each isotope below has VASP's error in a for the worst test with s-like spin, and for the worst with pure p or d spin, whose a comes from polarisation alone, where there was such a test. Those errors are percentages of the all-electron HSE06 value, and a positive one lies on the side away from zero. With p or d spin, much of r²SCAN's and PBEsol's difference from HSE06 in a is this error in the core's treatment, so b and the atoms' spins compare the functionals more fairly. The field gradients weren't tested in that way. Quadrupole couplings of B, Zn, Ga, Ge and In may be somewhat off. Searching 61 defects again, with three times the random moves, found a lower state at 7 of their 183 stable charges (4%).", "definitions": "Couplings are for H = S·A·I, with the state's whole spin S, and include the sign of the isotope's magnetic moment. The isotropic part a is the contact term. The axial part b is half of the dipolar principal value of largest size, so an axial tensor has a + 2b along its axis and a − b across it. At g = 2, 28.0 MHz splits a line by 1 mT. Vzz is the electric field gradient's principal value of largest size, and η is |Vxx − Vyy|/|Vzz|. In the methods other than HSE06, b and Vzz are from the principal values whose axes lie nearest to HSE06's. An atom's spin is the net spin, in electrons, of all the space that is nearer to it than to any other atom, so a vacancy's is shared among its neighbours. The parts by angular momentum are those within its PAW sphere, which misses much of a diffuse orbital and can take in some of a neighbour's. Places are in Å from the defect's middle. They and the axes are in the Cartesian frame of the primitive cell below. A small v is a vacancy.", "notes": ["The quadrupole coupling of Al may be somewhat too small, through its PAW file."], "structure_in_HSE06": {"in_words": "One C lies on a 4-fold site of N, with 4 Al at 1.93 to 2.03 Å.", "atoms_as_element_x_y_z_spin": ["C 0.00 0.00 0.00 0.62", "Al -1.59 0.93 0.57 0.00", "Al 0.00 -1.88 0.50 0.02", "Al 1.63 0.95 0.49 0.02", "Al 0.08 -0.03 -2.03 0.08"]}, "spin_on_all_atoms_by_element": {"HSE06": {"Al": 0.14, "C": 0.62, "N": 0.24}, "DD-PBE0": {"Al": 0.14, "C": 0.61, "N": 0.24}, "r²SCAN": {"Al": 0.13, "C": 0.6, "N": 0.27}, "PBEsol": {"Al": 0.14, "C": 0.53, "N": 0.33}, "PBEsol on the mesh": {"Al": 0.14, "C": 0.54, "N": 0.32}}, "isotopes": {"¹³C": {"I": "1/2", "γ/2π_MHz/T": 10.708, "natural_abundance_percent": 1.07, "tests_on_radicals": {"with s-like spin": {"all_electron_a_in_HSE06_MHz": 288, "VASP's_error_percent": {"HSE06": 1, "r²SCAN": 9, "PBEsol": 5}}, "with pure p spin": {"all_electron_a_in_HSE06_MHz": 83.2, "VASP's_error_percent": {"HSE06": 5, "r²SCAN": 40, "PBEsol": 19}}, "VASP's_error_in_b_in_HSE06_percent": 3}}, "²⁷Al": {"I": "5/2", "γ/2π_MHz/T": 11.103, "Q_barn": 0.1466, "natural_abundance_percent": 100.0, "tests_on_radicals": {"with s-like spin": {"all_electron_a_in_HSE06_MHz": 640, "VASP's_error_percent": {"HSE06": -1, "r²SCAN": -5, "PBEsol": 0}}, "with pure p spin": {"all_electron_a_in_HSE06_MHz": -118, "VASP's_error_percent": {"HSE06": 4, "r²SCAN": 11, "PBEsol": -4}}, "VASP's_error_in_b_in_HSE06_percent": 0}}, "¹⁴N": {"I": "1", "γ/2π_MHz/T": 3.078, "Q_barn": 0.02044, "natural_abundance_percent": 99.632, "tests_on_radicals": {"with s-like spin": {"all_electron_a_in_HSE06_MHz": 127, "VASP's_error_percent": {"HSE06": 2, "r²SCAN": 13, "PBEsol": 5}}, "with pure p spin": {"all_electron_a_in_HSE06_MHz": 26.2, "VASP's_error_percent": {"HSE06": 6, "r²SCAN": 67, "PBEsol": 22}}, "VASP's_error_in_b_in_HSE06_percent": 3}}}, "about_the_shells": "No symmetry was imposed on the runs. The approximate point group has those of the crystal's operations that keep the nearby atoms within 0.07 Å (0.2 Å in a flexible network, if its bonds match), and the main spins and their couplings within 15%, in HSE06 or on a mesh if one was run. Spins and tensors are averaged over it, since the supercell and its k-point often have less symmetry than the defect. Where they split like nuclei by more than that, the group found is too low. A shell is the nuclei of one element that lie about as far from the defect's middle and whose principal values match within about 5% of the largest, by symmetry or by chance. Its values are their mean, and its place, neighbours and axis are those of one of them. Only the defect's own atoms, those with the most spin and the most strongly coupled are given, and none that lies nearly as close to the defect's image in the next cell. The values are for one frozen structure, whose spin can be gathered on fewer atoms than ESR finds. A real centre that hops or tunnels between like distortions shows their average, and one on another of the host's sites may differ.", "approximate_point_group": "Cs", "shells": [{"nucleus": "¹³C", "count": 1, "role": "the defect's own and the one with the most spin in HSE06", "place_Å": "0.00 0.00 0.00", "neighbours": "4 Al at 1.93 to 2.03 Å", "spin_on_each_atom": {"HSE06": 0.616, "DD-PBE0": 0.614, "r²SCAN": 0.6, "PBEsol": 0.533, "PBEsol on the mesh": 0.536}, "spin_in_its_sphere_in_HSE06": {"s": 0.013, "p": 0.313}, "isotropic_a_MHz": {"HSE06": 19.1, "DD-PBE0": 17.9, "r²SCAN": 62.1, "PBEsol": 24.6, "PBEsol on the mesh": 25.5}, "core's_part_of_a_in_HSE06_MHz": -61.8, "axial_b_MHz": {"HSE06": 55.2, "DD-PBE0": 55.2, "r²SCAN": 55.3, "PBEsol": 47.3, "PBEsol on the mesh": 47.7}, "principal_values_in_HSE06_MHz": [130, -36.5, -35.8], "axis_of_b_in_HSE06": "0.37 -0.22 0.90"}, {"nucleus": "²⁷Al", "count": 1, "place_Å": "0.08 -0.03 -2.03", "from_the_nearest_atom_with_the_most_spin_Å": 2.03, "neighbours": "3 N at 1.87 to 1.89 Å and 1 C at 2.03 Å", "spin_on_each_atom": {"HSE06": 0.08, "DD-PBE0": 0.08, "r²SCAN": 0.075, "PBEsol": 0.068, "PBEsol on the mesh": 0.071}, "spin_in_its_sphere_in_HSE06": {"s": 0.007, "p": 0.038, "d": 0.015}, "isotropic_a_MHz": {"HSE06": 52.6, "DD-PBE0": 52.7, "r²SCAN": 50.1, "PBEsol": 41.0, "PBEsol on the mesh": 44.1}, "axial_b_MHz": {"HSE06": 17.6, "DD-PBE0": 17.6, "r²SCAN": 16.4, "PBEsol": 14.7, "PBEsol on the mesh": 15.4}, "principal_values_in_HSE06_MHz": [87.8, 35.4, 34.7], "axis_of_b_in_HSE06": "-0.05 0.03 1.00", "quadrupole_coupling_eQVzz/h_MHz": {"HSE06": 8.93, "DD-PBE0": 8.92, "r²SCAN": 8.13, "PBEsol": 7.27, "PBEsol on the mesh": 7.62}, "η_in_HSE06": 0.29}, {"nucleus": "²⁷Al", "count": 1, "place_Å": "-1.59 0.93 0.57", "from_the_nearest_atom_with_the_most_spin_Å": 1.93, "neighbours": "3 N at 1.89 Å and 1 C at 1.93 Å", "spin_on_each_atom": {"HSE06": 0.004, "DD-PBE0": 0.004, "r²SCAN": 0.001, "PBEsol": 0.005, "PBEsol on the mesh": 0.004}, "spin_in_its_sphere_in_HSE06": {"s": -0.003, "p": -0.004, "d": 0.004}, "isotropic_a_MHz": {"HSE06": -23.0, "DD-PBE0": -22.9, "r²SCAN": -24.9, "PBEsol": -18.5, "PBEsol on the mesh": -19.1}, "axial_b_MHz": {"HSE06": 1.0, "DD-PBE0": 0.99, "r²SCAN": 0.9, "PBEsol": 0.89, "PBEsol on the mesh": 0.66}, "principal_values_in_HSE06_MHz": [-24.1, -24.0, -21.0], "axis_of_b_in_HSE06": "-0.51 0.29 0.81", "quadrupole_coupling_eQVzz/h_MHz": {"HSE06": -5.05, "DD-PBE0": -5.06, "r²SCAN": -5.12, "PBEsol": -5.18, "PBEsol on the mesh": -5.17}, "η_in_HSE06": 0.25}, {"nucleus": "¹⁴N", "count": 1, "place_Å": "-1.50 0.88 -2.54", "from_the_nearest_atom_with_the_most_spin_Å": 3.08, "neighbours": "4 Al at 1.89 to 1.92 Å", "spin_on_each_atom": {"HSE06": 0.061, "DD-PBE0": 0.062, "r²SCAN": 0.064, "PBEsol": 0.07, "PBEsol on the mesh": 0.07}, "spin_in_its_sphere_in_HSE06": {"s": 0.003, "p": 0.044}, "isotropic_a_MHz": {"HSE06": 7.61, "DD-PBE0": 7.48, "r²SCAN": 8.94, "PBEsol": 5.53, "PBEsol on the mesh": 5.54}, "core's_part_of_a_in_HSE06_MHz": -3.19, "axial_b_MHz": {"HSE06": 3.36, "DD-PBE0": 3.37, "r²SCAN": 3.52, "PBEsol": 3.62, "PBEsol on the mesh": 3.6}, "principal_values_in_HSE06_MHz": [14.3, 4.26, 4.23], "axis_of_b_in_HSE06": "0.51 -0.29 0.81", "quadrupole_coupling_eQVzz/h_MHz": {"HSE06": 0.46, "DD-PBE0": 0.46, "r²SCAN": 0.46, "PBEsol": 0.5, "PBEsol on the mesh": 0.49}, "η_in_HSE06": 0.33}, {"nucleus": "²⁷Al", "count": 2, "place_Å": "1.63 0.95 0.49", "from_the_nearest_atom_with_the_most_spin_Å": 1.95, "neighbours": "3 N at 1.87 to 1.92 Å and 1 C at 1.95 Å", "spin_on_each_atom": {"HSE06": 0.021, "DD-PBE0": 0.021, "r²SCAN": 0.019, "PBEsol": 0.02, "PBEsol on the mesh": 0.019}, "spin_in_its_sphere_in_HSE06": {"p": 0.007, "d": 0.007}, "isotropic_a_MHz": {"HSE06": -6.18, "DD-PBE0": -6.1, "r²SCAN": -8.68, "PBEsol": -6.38, "PBEsol on the mesh": -8.22}, "axial_b_MHz": {"HSE06": 5.63, "DD-PBE0": 5.62, "r²SCAN": 5.21, "PBEsol": 4.8, "PBEsol on the mesh": 4.6}, "principal_values_in_HSE06_MHz": [-12.4, -11.3, 5.08], "axis_of_b_in_HSE06": "0.80 0.59 0.08", "quadrupole_coupling_eQVzz/h_MHz": {"HSE06": 4.06, "DD-PBE0": 4.07, "r²SCAN": 4.13, "PBEsol": 4.36, "PBEsol on the mesh": 4.35}, "η_in_HSE06": 0.3}, {"nucleus": "¹⁴N", "count": 2, "place_Å": "1.58 0.89 2.41", "from_the_nearest_atom_with_the_most_spin_Å": 3.01, "neighbours": "4 Al at 1.89 to 1.92 Å", "spin_on_each_atom": {"HSE06": 0.049, "DD-PBE0": 0.049, "r²SCAN": 0.052, "PBEsol": 0.058, "PBEsol on the mesh": 0.059}, "spin_in_its_sphere_in_HSE06": {"s": 0.003, "p": 0.035}, "isotropic_a_MHz": {"HSE06": 5.59, "DD-PBE0": 5.49, "r²SCAN": 6.64, "PBEsol": 3.96, "PBEsol on the mesh": 4.03}, "core's_part_of_a_in_HSE06_MHz": -2.56, "axial_b_MHz": {"HSE06": 2.72, "DD-PBE0": 2.72, "r²SCAN": 2.92, "PBEsol": 3.06, "PBEsol on the mesh": 3.08}, "principal_values_in_HSE06_MHz": [11.0, 2.9, 2.84], "axis_of_b_in_HSE06": "0.49 0.32 0.81", "quadrupole_coupling_eQVzz/h_MHz": {"HSE06": 0.24, "DD-PBE0": 0.24, "r²SCAN": 0.26, "PBEsol": 0.31, "PBEsol on the mesh": 0.3}, "η_in_HSE06": 0.54}, {"nucleus": "²⁷Al", "count": 1, "place_Å": "-1.52 0.89 -4.45", "from_the_nearest_atom_with_the_most_spin_Å": 4.79, "neighbours": "4 N at 1.89 to 1.92 Å", "spin_on_each_atom": {"HSE06": 0.005, "DD-PBE0": 0.005, "r²SCAN": 0.006, "PBEsol": 0.006, "PBEsol on the mesh": 0.007}, "spin_in_its_sphere_in_HSE06": {"s": 0.001, "p": 0.003, "d": 0.001}, "isotropic_a_MHz": {"HSE06": 5.41, "DD-PBE0": 5.59, "r²SCAN": 6.39, "PBEsol": 5.39, "PBEsol on the mesh": 5.83}, "axial_b_MHz": {"HSE06": 1.45, "DD-PBE0": 1.46, "r²SCAN": 1.54, "PBEsol": 1.68, "PBEsol on the mesh": 1.69}, "principal_values_in_HSE06_MHz": [8.3, 4.05, 3.88], "axis_of_b_in_HSE06": "-0.06 0.03 1.00", "quadrupole_coupling_eQVzz/h_MHz": {"HSE06": 3.01, "DD-PBE0": 3.02, "r²SCAN": 2.96, "PBEsol": 2.97, "PBEsol on the mesh": 2.93}, "η_in_HSE06": 0.02}, {"nucleus": "²⁷Al", "count": 1, "place_Å": "0.02 -0.01 2.98", "from_the_nearest_atom_with_the_most_spin_Å": 2.98, "neighbours": "4 N at 1.89 to 1.91 Å", "spin_on_each_atom": {"HSE06": 0.0, "DD-PBE0": 0.0, "r²SCAN": -0.001, "PBEsol": 0.001, "PBEsol on the mesh": 0.001}, "spin_in_its_sphere_in_HSE06": {"p": -0.001}, "isotropic_a_MHz": {"HSE06": 3.87, "DD-PBE0": 4.04, "r²SCAN": 4.29, "PBEsol": 6.24, "PBEsol on the mesh": 6.79}, "axial_b_MHz": {"HSE06": 0.35, "DD-PBE0": 0.35, "r²SCAN": 0.33, "PBEsol": 0.43, "PBEsol on the mesh": 0.44}, "principal_values_in_HSE06_MHz": [4.58, 3.57, 3.47], "axis_of_b_in_HSE06": "-0.11 0.06 0.99", "quadrupole_coupling_eQVzz/h_MHz": {"HSE06": 2.77, "DD-PBE0": 2.77, "r²SCAN": 2.75, "PBEsol": 2.76, "PBEsol on the mesh": 2.73}, "η_in_HSE06": 0.32}], "agreement_between_methods": {"about": "Each is against HSE06. The overlap is 1 − Σ|s − s′|/Σ(|s| + |s′|) over all atoms, and is 1 where their spins are the same. The counts and the mean are over the shells above that have a principal value of 5 MHz or more in HSE06, and the mean is of the changes' sizes, in the principal value whose axis lies nearest to that of HSE06's largest. DD-PBE0 has nearly HSE06's share of exact exchange in this host, so their agreement is little test.", "DD-PBE0": {"overlap_of_the_atoms'_spins": 1.0, "shells_with_the_same_sign_of_a": "7 of 7", "same_strongest_shell": true, "mean_change_in_the_largest_principal_value_percent": 1}, "r²SCAN": {"overlap_of_the_atoms'_spins": 0.97, "shells_with_the_same_sign_of_a": "7 of 7", "same_strongest_shell": true, "mean_change_in_the_largest_principal_value_percent": 15}, "PBEsol": {"overlap_of_the_atoms'_spins": 0.9, "shells_with_the_same_sign_of_a": "7 of 7", "same_strongest_shell": true, "mean_change_in_the_largest_principal_value_percent": 12}}, "host_crystal": {"space_group": "P6_3mc", "primitive_cell_Å": ["3.1071 0.0000 0.0000", "-1.5536 2.6908 0.0000", "0.0000 0.0000 4.9789"], "supercell_matrix": [[-4, 0, 0], [1, -2, 2], [2, 5, 0]], "nearest_image_Å": 12.4}, "run_times": ["a rough start in PBEsol or PBEsol+U, an HSE06 relaxation, and the couplings in HSE06 and then in the three other methods, and in PBEsol on a mesh, in VASP (160 atoms): 3,166 s on 16 vCPUs (AMD EPYC)."]}